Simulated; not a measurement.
{"formula": "Cr6C3N", "space_group": "C2/m", "property": "orbital make-up of the electronic states", "method": {"name": "r²SCAN, with Löwdin's projections of the states", "program": "our DFT code", "known_error": "In our tests on 61 crystals, our DFT code and VASP agreed within 0.05 eV on a centre and 1 point on a share nine times in ten, but another choice of orbitals often changes a share by 10 to 60% of itself, and typically moves a centre by 0.1 eV, or by 0.3 for an early metal's d and 0.7 for a metal's p."}, "notes": ["Our DFT code projects the states on free atoms' orbitals, made orthogonal by Löwdin's method, and our own script averages over energy, so counts and shares are approximate.", "A shell's centre is the mean energy of the middle 80% of its filled states, over all its element's atoms, and its marks are the means around their 10% and 90% points. Its count includes its share of the bonds, so a formally empty shell has one too.", "What a shell has below the lowest energy that is counted, as in the 2s bands of N, O and F, is left out, so its count can be short.", "Energies are from the Fermi level, and states are counted down to −12 eV. A shell may have gaps between its marks, so its centre is a mean and needn't be a level. Weight in a distant band can pull a mark far out, and the centre too.", "Densities of states are of both spins, and are converged to about 5%, except beside narrow peaks and in dips. Those at the Fermi level are averaged over about 0.1 eV, so beside a steep edge they take in its tail.", "The rest of the states lies in shells that aren't named, such as most elements' outer s, or in no orbital, as between the atoms. Most metals' empty p shells aren't projected on, so their neighbours' counts and shares take in part of that weight.", "The remaining notes are on the crystal's structure and ground state.", "r²SCAN can give a metal moments that are too large, or that the real one lacks, and can choose the wrong order.", "r²SCAN puts the magnetic metals Cr, Fe and Co too low in energy beside many of their compounds, so this crystal's energy above the hull may be too high."], "caution": "The crystal's structure or ground state is in some doubt; see the notes after the results.", "structure": {"cell": {"a": 9.458, "b": 2.804, "c": 7.091, "beta": 94.93}, "sites": [["Cr", "4i", 0.0883, 0, 0.2615], ["Cr", "4i", 0.3546, 0, 0.4039], ["Cr", "4i", 0.3594, 0, 0.0615], ["C", "2a", 0, 0, 0], ["C", "4i", 0.2595, 0, 0.7839], ["N", "2c", 0, 0, 0.5]], "relaxed_in": "r²SCAN", "starting_structure": "a calculated one from the Alexandria database"}, "values": {"filled_shells": {"Cr 3d": {"electrons_per_atom": 4.8, "centre_eV": -2.85, "lower_mark_eV": -6.1, "upper_mark_eV": -0.7}, "C 2p": {"electrons_per_atom": 3.3, "centre_eV": -4.68, "lower_mark_eV": -6.7, "upper_mark_eV": -1.9}, "N 2p": {"electrons_per_atom": 4.1, "centre_eV": -6.11, "lower_mark_eV": -7.4, "upper_mark_eV": -3.2}}, "states_at_the_fermi_level_per_eV_per_atom": 0.49, "mean_states_per_eV_per_atom_in_ranges_from_the_fermi_level": {"−1.5 to 0 eV": 0.6, "−0.3 to 0 eV": 0.44, "0 to 0.3 eV": 0.48, "0 to 1.5 eV": 0.73}, "shares_at_the_fermi_level_percent": {"Cr 3d": 87, "C 2p": 8, "N 2p": 2, "the rest": 3}, "states_at_the_fermi_level_per_eV_per_atom_of_its_element": {"Cr 3d": 0.71, "C 2p": 0.14, "N 2p": 0.098}}, "ground_state": {"method": "r²SCAN", "program": "our DFT code", "energy_above_hull_meV_per_atom": 66, "magnetic_order": "antiferromagnetic"}, "notes_on_the_results": {"notes": ["Within 1.5 eV of the Fermi level the density of states, per eV and atom and averaged over about 0.1 eV, is highest (0.92) at +1.15 eV. Within 1.5 eV of the Fermi level it is lowest (0.42) at −0.15 eV.", "The remaining notes are on the crystal's structure and ground state.", "In its magnetic order, a distortion strains the crystal by up to 0.5% and shifts atoms by up to 0.02 Å, which is averaged out in the structure that is given."]}, "run_times": {"this_property": ["Our DFT code, r²SCAN single point with density of states (20 atoms, 280 k-points, 1,820-point k-mesh for the density of states, spin-polarised): 4.2 min on 16 vCPUs (AMD EPYC)."]}}